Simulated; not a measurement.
{"formula": "PbWO4", "space_group": "I4_1/a", "property": "the electronic and static permittivities, Born charges and optical vibrations at Γ", "method": {"name": "the dielectric response, starting from the crystal as relaxed in PBE0", "program": "our DFT code", "run_in": "PBE0", "by_quantity": ["birefringence: PBE0, of the electrons alone, at long wavelengths; in size", "refractive index: PBE0, of the electrons alone, at long wavelengths"], "in_general": "Perturbation theory gives the electronic permittivity and, except in most magnets, the Born charges. Where it can't take the ground state's functional, another stands in. Harmonic vibrations give the ions' part. Against measurements, r²SCAN's electronic permittivity was typically 5% off (HSE06's 2%), at worst 31% high or 66% low, and the top frequency 3%. Across 120 crystals, r²SCAN's static permittivity was typically 4% off below 20, and 21% above. Our DFT code gives the electrons' response and force constants. A repeat uses VASP. Our own scripts take slopes where runs give only forces or Berry phases, impose symmetry and sum rules, find the modes, and apply Gonze and Lee's formulas.", "caveats": ["Our DFT code calculated the response to a field and the vibrations at Γ by perturbation theory in PBE0, for the relaxed crystal. The force constants come from a coarser k-mesh than usual, and are corrected by the change that r²SCAN shows between the two. The field's k-mesh was a little too coarse. So the response is corrected by two thirds of the change that r²SCAN shows from that mesh to a converged one, since HSE06's electronic permittivity changed by about that share in our tests."]}, "structure": {"origin_choice": 2, "cell": {"a": 5.498, "c": 12.105}, "sites": [["Pb", "4a", 0, 0.25, 0.125], ["W", "4b", 0, 0.25, 0.625], ["O", "16f", 0.1379, 0.0183, 0.7063]], "relaxed_in": "PBE0", "starting_structure": "a measured one from the Crystallography Open Database"}, "values": {"electronic_permittivity": 4.24, "static_permittivity": 31.1, "refractive_index": 2.06, "birefringence": 0.051, "lowest_optical_vibration_at_Γ_in_cm⁻¹": 49, "highest_vibration_at_Γ_without_the_longitudinal_shift_in_cm⁻¹": 944, "highest_vibration_at_Γ_with_the_longitudinal_shift_in_cm⁻¹": 944}, "notes_on_the_results": {"notes": ["Our DFT code calculated the response to a field and the vibrations at Γ by perturbation theory in PBE0, for the relaxed crystal. The force constants come from a coarser k-mesh than usual, and are corrected by the change that r²SCAN shows between the two. The field's k-mesh was a little too coarse. So the response is corrected by two thirds of the change that r²SCAN shows from that mesh to a converged one, since HSE06's electronic permittivity changed by about that share in our tests. Uncorrected, its mean is 4.19.", "Electronic permittivity ε∞, with the ions held: 4.31 in the plane of a and b and 4.10 along c, with a mean of 4.24. Well below the gap and above the vibrations, the mean gives a refractive index of 2.060, and the birefringence is 0.051, with the lower index for a field along c.", "Born charges in e, as means over directions: Pb +3.80, W +4.92, O −2.18 (principal values −4.04, −1.58 and −0.92).", "Static permittivity, with the ions free and the cell held: 28.0 in the plane of a and b and 37.1 along c, with a mean of 31.1. Of the 26.8 that the ions add to the mean, 13.7 comes from the vibration at 65 cm⁻¹ (kinetic energy 46% Pb, 30% W and 24% O) and 10.0 from that at 49 cm⁻¹ (54% Pb, 35% W and 11% O). The polar vibrations' mean frequency, weighted by what each adds and taken over inverse squares, is 60 cm⁻¹.", "Optical vibrations at Γ, without the longitudinal shift, run from 49 to 944 cm⁻¹, and number 33. The lowest one's kinetic energy is 54% Pb, 35% W and 11% O, and the highest one's 100% O. With the field that a long polar wave brings, the polar vibrations reach 904 cm⁻¹ at most, so the highest frequency is still the 944 of one that isn't polar."]}, "run_times": {"this_calculation": ["Our DFT code, PBE0 DFPT Γ-point phonons with their ground state (12 atoms, 3×3×3 k-mesh): 4.3 min on 16 vCPUs (AMD EPYC).", "Our DFT code, r²SCAN DFPT Γ-point phonons with their ground state, 2 runs (12 atoms): 54 s (3×3×3 k-mesh) and 1.8 min (75 k-points) on 16 vCPUs (Intel Xeon).", "Our DFT code, PBE0 single point (12 atoms, 16 k-points): 30 s on 16 vCPUs (Intel Xeon).", "Our DFT code, PBE0 DFPT permittivity and Born charges with their ground state (12 atoms, 16 k-points): 67 s on 16 vCPUs (Intel Xeon).", "Our DFT code, r²SCAN DFPT permittivity and Born charges with their ground state (12 atoms, 16 k-points): 54 s on 4 vCPUs (Intel Xeon).", "Our DFT code, r²SCAN DFPT permittivity and Born charges with their ground state (12 atoms, 75 k-points, 144-point k-mesh for the field's response in a reduced basis): 72 s on 16 vCPUs (AMD EPYC).", "Together these used 2.7 vCPU-hours."]}}